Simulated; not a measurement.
{"formula": "Cr5B2P", "space_group": "I4/mcm", "property": "vacancy", "of": {"defect": "B vacancy", "charge": 0}, "method": {"name": "r²SCAN supercell, relaxed in a fixed cell", "program": "dft", "known_error": "In 25 pure metals the vacancy's energy was 0.3 eV from the measured one on average and up to 1.1 eV off; no alloy or metallic compound was checked, and of magnetic compounds only two oxides, whose O vacancies were 0.3 and 0.9 eV too high."}, "notes": ["It is in a ferrimagnetic supercell of 80 atoms that repeats every 10.2 Å.", "In the compound the chemical potential of B is at most its element's, and wherever it is lower, the vacancy costs less by as much.", "The remaining notes are on the crystal's structure and ground state.", "r²SCAN puts the magnetic metals Cr, Fe and Co too low in energy beside many of their compounds, so one that has been made can seem unstable, most of all where that element is among its competing phases.", "r²SCAN can give a metal moments that are too large, or that the real one lacks, and can choose the wrong order."], "caution": "The crystal's structure or ground state is in some doubt; see the notes after the results.", "structure": {"cell": {"a": 5.594, "c": 10.284}, "sites": [["Cr", "4c", 0, 0, 0], ["Cr", "16l", 0.171, 0.671, 0.138], ["B", "8h", 0.3835, 0.8835, 0], ["P", "4a", 0, 0, 0.25]], "relaxed_in": "r²SCAN", "starting_structure": "a calculated one from the Materials Project"}, "values": {"formation_energy_with_its_atom_put_in_its_element_eV": 2.14, "the_same_with_no_atom_moved_eV": 2.26, "element_as": "α-rhombohedral B (space group R-3m)", "change_of_net_moment_muB": -2.1}, "ground_state": {"method": "r²SCAN", "program": "dft", "energy_above_hull_meV_per_atom": 11, "magnetic_order": "ferrimagnetic", "kind_of_order_is_decided_in_this_method": false}, "notes_on_the_results": {"notes": ["Relaxing moves the nearest atoms: 1 B by 0.06 Å outwards; 6 Cr by between 0.04 Å inwards and 0.08 Å outwards.", "A learned potential (PET-OMat) gave DFT its first guess, and found no other low minimum by pushing the atoms around this vacancy.", "The remaining notes are on the crystal's structure and ground state.", "The magnetic order is undecided, since the lowest states are too close to rank with confidence."]}, "run_times": {"this_property": ["The learned potential PET-OMat, relaxations of a supercell with a vacancy (79 atoms, 1 defect position): 25 s on 16 vCPUs (Intel Xeon).", "r²SCAN relaxation in a fixed cell, 2 runs (3×3×3 k-mesh, spin-polarised): 2.5 min (80 atoms, 5 steps) and 6.2 min (79 atoms, 10 steps) on 16 vCPUs (AMD EPYC).", "r²SCAN single point, 3 runs (spin-polarised): from 2.0 min (79 atoms, 3×3×3 k-mesh) to 7.5 min (79 atoms, 192 k-points) on 16 vCPUs (AMD EPYC), summing to 12 min.", "r²SCAN single point (16 atoms, 135 k-points, spin-polarised): 17 s on 4 vCPUs (AMD EPYC).", "Together these used 5.6 vCPU-hours.", "Its runs, timed or not, include those on the perfect crystal, but not any shared ones behind its element's energy."]}}